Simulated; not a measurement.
{"formula": "YMg2SnN", "space_group": "P4/mmm", "property": "plasma frequency and Fermi velocity", "method": {"name": "r²SCAN", "program": "The DFT code and BoltzTraP2 26.3.1", "known_error": "In our tests on 28 metals, its plasma frequencies missed the measured ones by 13% in the median and were mostly too high, most of all in the magnets Fe and FeSn, at 1.7 and 2.6 times the measured."}, "notes": ["BoltzTraP2 interpolated the bands from 9680 irreducible k-points. The sums over the Fermi surface are at 300 K, without spin–orbit coupling. The plasma frequency is Drude's, unscreened. All electrons are taken to have one mean free path λ, which isn't calculated. Correlations that make electrons heavier are left out."], "caution": "Some of these results are doubtful; see the notes after them.", "structure": {"cell": {"a": 4.414, "c": 4.745}, "sites": [["Y", "1a", 0, 0, 0], ["Mg", "2e", 0, 0.5, 0.5], ["Sn", "1c", 0.5, 0.5, 0], ["N", "1b", 0, 0, 0.5]], "relaxed_in": "r²SCAN", "starting_structure": "a calculated one from the Alexandria database"}, "values": {"plasma_frequency_eV": 0.98, "rms_fermi_velocity_1e5_m_per_s": 4.05, "resistivity_times_mean_free_path_1e-16_ohm_m2": 239, "lowest_plasma_frequency_eV": 0.37, "highest_plasma_frequency_eV": 1.17, "resistivity_times_mean_free_path_along_best_axis_1e-16_ohm_m2": 173, "resistivity_times_mean_free_path_along_worst_axis_1e-16_ohm_m2": 998}, "ground_state": {"method": "r²SCAN", "program": "dft", "energy_above_hull_meV_per_atom": 46, "magnetic_order": "none"}, "notes_on_the_results": {"notes": ["The plasma frequency is 1.17 eV in the ab plane and 0.37 along c, with a root mean square of 0.98. On their own k-mesh, these sums have 0.041 states per eV and atom at the Fermi level.", "The resistivity times λ is 173 × 10⁻¹⁶ Ω m² in the ab plane and 998 along c, with a harmonic mean of 239.", "In this method it has few carriers, whose number rests on a slight overlap of the bands, so these figures are only rough.", "The remaining notes are on the crystal's structure and ground state.", "The ground state's bands, in r²SCAN, touch or overlap only slightly, and that functional can close a real gap."]}, "run_times": {"this_property": ["r²SCAN single point with band energies, 7 runs (5 atoms, 490 k-points): from 9 s (bands at 90 k-points) to 15 s (bands at 320 k-points) on 4 vCPUs (AMD EPYC), summing to 83 s.", "r²SCAN single point with band energies, 6 runs (5 atoms, 490 k-points): from 9 s (bands at 504 k-points) to 18 s (bands at 3,542 k-points) on 16 vCPUs (AMD EPYC), summing to 87 s.", "BoltzTraP2, band interpolation and Boltzmann transport, 4 runs (5 atoms, 3 bands): from 4 s (90 irreducible k-points) to 22 s (1,320 irreducible k-points) on 4 vCPUs (AMD EPYC), summing to 35 s.", "BoltzTraP2, band interpolation and Boltzmann transport, 2 runs (5 atoms, 3 bands): 61 s (3,542 irreducible k-points) and 7.3 min (9,680 irreducible k-points) on 32 vCPUs (AMD EPYC).", "Together these used 5.0 vCPU-hours."]}}